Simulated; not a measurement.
{"fragment": "CH2", "formula": "CH2", "covered_by": "F*, 12 in the cell, or 11.8 a nm²", "face": "Ru(0001)", "about": "Part of a network of reactions for the thermal atomic layer deposition of Ru on itself. The slab was cut from the crystal at rev-vdW-DF2's lattice (a = 2.711, c = 4.276 Å), and is 6.4 Å thick, with its lowest 50% of atoms held. In rev-vdW-DF2's tests of this slab with Cl, CO and an adatom, a finer k-mesh than the energies' moved an energy of adsorption by up to 0.01 eV (0.5%), a wider cell (where the site was the same) by 0.01 eV (0.6%), and more held layers by 0.07 eV (3.3%), where the percentages are of those energies' mean size.", "method": "Plane-wave PAW DFT in our DFT code. rev-vdW-DF2 made the structures and vibrations, from starts that learned potentials proposed, and r²SCAN+rVV10, optB88-vdW and RPBE are single points on those structures. optB88-vdW is close kin to rev-vdW-DF2, so their agreement shows little. RPBE has no dispersion, so it binds large fragments too weakly, to the slab and to each other. A star marks what is adsorbed. Energies are electronic, with no zero-point energy unless they say so. PET-MAD ran with D3 dispersion. The slab is Ru64, with its lowest 32 atoms held, in a cell of 1.02 nm² by 22.5 Å, with a dipole correction. Its k-mesh is 2×2 shifted for structures and 3×3 shifted for energies, which are extrapolated from a Gaussian smearing of 0.2 eV. Each energy had a search for lower electronic states. rev-vdW-DF2's also tested for a magnet, and the other methods have spin only where it found one. In a bond or a structure the slab's atoms are marked (s) and the layer's (l), and z is from the slab's highest atom under the layer alone. Atoms count as bonded within 1.22 times the sum of their covalent radii plus 0.1 Å, and hollows of different stacking aren't told apart. Wavenumbers are with the slab held still, so by the reduced mass the stretch of a bond to one of its atoms is too low, by up to about half where that atom is much the lighter. The layer is held still too, so the stretch of a heavy atom's bond to one of its light atoms can be several times too low. The layer's copies are spectators, and whatever the equation names is added to them. Every structure has that same count, which stay whole on the slab but are arranged anew, and its energy is taken against the layer alone, as its own search arranged it, which needn't be the lowest way. What is added can squeeze the spectators into the rest of a small cell, which can cost more than on a wide face at this coverage. Only a metal atom that is added, bare or in a complex, may bond to spectators, and not if one of its ligands is their like. Any other bond to one counts as another species, and so as another step. Whether such a layer would form, or last at a process's temperature, isn't tested here.", "the_layer_alone_in_rev-vdW-DF2": {"copies_by_their_bonds": {"F to 3 Ru": 8, "F to 1 Ru": 4}}, "known_errors": ["Against 9 binding energies of H, O and small molecules on Ru, Rh and Ir, derived from measurements, the mean absolute error was 0.33 eV (29% of the mean size) in rev-vdW-DF2, 0.49 (43%) in r²SCAN+rVV10, 0.33 (29%) in optB88-vdW and 0.29 (25%) in RPBE. In rev-vdW-DF2, all of them were too strong. RPBE's error is mostly that of NH₃ and two alkanes, which it binds too weakly or not at all. In rev-vdW-DF2, 7 differences between them of over 0.2 eV (0.61 on average) were 25% off, and 100% had the right sign. So rev-vdW-DF2 missed our pass mark (0.2 eV and 25%, with differences under 50% off and 85% right in sign). Trends between faces are barely tested. No measured case had a halogen, a precursor or a large ligand, or was on Mo or a compound.", "That check is of clean faces. Among spectators only two values were checked, water's binding among O on Ru and CO's barrier to burning among O on Rh (with 0.44 of a layer, against the measured 0.5), and the mean absolute error was 0.18 eV (20% of the mean size) in rev-vdW-DF2, 0.33 (37%) in r²SCAN+rVV10, 0.18 (21%) in optB88-vdW and 0.27 (30%) in RPBE. These are too few for a pass.", "A lower arrangement may exist. A fragment that is no step's reactant has seldom had such a start.", "Of 161 random states and tops on covered faces, a search twice as long from another seed found one lower by over 0.1 eV for 29 (18%), by 1.12 eV at most, and only a higher one for 25. It found one for 1 of the 2 that had none.", "In 14 random cases with no spin in the narrower cells, VASP's r²SCAN+rVV10 gave the saddles' heights over their two ends within 0.008 eV of this program's on average (1.0% of their mean size), and 0.04 eV at worst."], "search": "The learned potential PET-MAD relaxed 72 starts, and then 32 changes to the lowest. Some were set aside, as a spectator rose out of contact with the slab (16 starts); it bonded to a spectator (10 starts). Another learned potential relaxed the lowest again. DFT relaxed 5 of the proposed structures.", "reaction": "CH4(g) → CH2* + H2(g)", "its_energy_eV": {"covered": {"rev-vdW-DF2": 1.27, "r²SCAN+rVV10": 1.42, "optB88-vdW": 1.39, "RPBE": 1.96, "range": "0.69 eV, 46% of their mean size (0.15 eV without RPBE)", "signs": "agree"}, "clean": {"rev-vdW-DF2": 0.4, "r²SCAN+rVV10": 0.37, "optB88-vdW": 0.51, "RPBE": 0.94}}, "rise_from_the_clean_face_eV": {"rev-vdW-DF2": 0.86, "r²SCAN+rVV10": 1.05, "optB88-vdW": 0.88, "RPBE": 1.02, "range": "0.19 eV, 20% of their mean size (0.19 eV without RPBE)", "signs": "agree"}, "in_rev-vdW-DF2": {"bonded": "C to 3 Ru; H to 1 Ru", "bonded_on_the_clean_face": "C to 3 Ru; H to 1 Ru", "bonds_to_the_slab_Å": {"C1–Ru(s)": [2.06, 2.06, 2.15], "H2–Ru(s)": [1.91]}, "own_bonds_Å": {"C1–H2": 1.18, "C1–H3": 1.11}, "bader_charge_e": -0.22, "bader_charges_e": {"C1": -0.47, "H2": 0.07, "H3": 0.18}, "work_function_eV": {"the_layer_alone": 7.5, "with_it": 7.52}, "wavenumbers_cm-1": "357 401 481 539 654 783 1426 2284 2938", "to_the_nearest_spectators_Å": ["H3–F(l) 2.27", "H2–F(l) 2.96", "H2–F(l) 2.99"], "structure_Å": "C1 0.00 0.00 1.33; H2 -0.94 -0.56 1.75; H3 0.51 0.31 2.27; Ru(s) -1.40 -0.79 -0.09; Ru(s) 1.35 -0.86 0.04; Ru(s) -0.08 1.60 0.03; F(l) 2.43 1.43 1.85; F(l) -2.65 -2.98 1.84; F(l) -3.92 -0.78 1.84"}, "run_times": ["a search for a fragment's layers with the learned potential PET-MAD (88 atoms): 1,569 s on 16 vCPUs (AMD EPYC).", "anneals by molecular dynamics, and relaxations with a learned potential, and not DFT (76 atoms): 120 s on one shared H100.", "relaxations with a learned potential, and not DFT, 2 runs (76 to 79 atoms): 2 s each on one shared H100.", "rev-vdW-DF2 relaxation of a slab in our DFT code, 9 runs (76 to 79 atoms): 44 to 137 s each on 16 vCPUs (AMD EPYC, Intel Xeon).", "rev-vdW-DF2 single point on a slab in our DFT code, with a search for lower electronic states, 3 runs (76 to 79 atoms): 32 to 336 s each on 16 vCPUs (AMD EPYC, Intel Xeon).", "a search for a fragment's poses with the learned potential PET-MAD (67 atoms): 78 s on 16 vCPUs (AMD EPYC).", "a search for a fragment's poses among spectators with the learned potential PET-MAD (79 atoms): 261 s on 16 vCPUs (Intel Xeon).", "r²SCAN+rVV10 single point on a slab in our DFT code, with a search for lower electronic states, 2 runs (76 to 79 atoms): 122 to 141 s each on 16 vCPUs (AMD EPYC).", "optB88-vdW single point on a slab in our DFT code, with a search for lower electronic states, 2 runs (76 to 79 atoms): 39 to 63 s each on 16 vCPUs (AMD EPYC).", "RPBE single point on a slab in our DFT code, with a search for lower electronic states, 2 runs (76 to 79 atoms): 35 to 46 s each on 16 vCPUs (AMD EPYC).", "rev-vdW-DF2 force constants of an adsorbate by finite differences in our DFT code (79 atoms): 527 s on 16 vCPUs (Intel Xeon)."]}